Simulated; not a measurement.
{"formula": "Mn2AsTe2", "space_group": "R-3m", "property": "plasma frequency and Fermi velocity", "method": {"name": "r²SCAN+rVV10", "program": "The DFT code and BoltzTraP2 26.3.1", "known_error": "In our tests on 28 metals, its plasma frequencies missed the measured ones by 13% in the median and were mostly too high, most of all in the magnets Fe and FeSn, at 1.7 and 2.6 times the measured."}, "notes": ["BoltzTraP2 interpolated the bands from 1344 irreducible k-points. The sums over the Fermi surface are at 300 K, without spin–orbit coupling. The plasma frequency is Drude's, unscreened. All electrons are taken to have one mean free path λ, which isn't calculated. Correlations that make electrons heavier are left out.", "These are the figures of the magnetic order that is given, and can change much with that order.", "The remaining notes are on the crystal's structure and ground state.", "r²SCAN+rVV10 can give a metal moments that are too large, or that the real one lacks, and can choose the wrong order.", "r²SCAN's large moments on Mn made several metals' volumes over 5% too large in our tests."], "structure": {"cell": {"a": 3.801, "c": 27.44}, "sites": [["Mn", "6c", 0, 0, 0.3863], ["As", "3a", 0, 0, 0], ["Te", "6c", 0, 0, 0.2228]], "relaxed_in": "r²SCAN+rVV10", "starting_structure": "a calculated one from the Alexandria database"}, "values": {"plasma_frequency_eV": 4.11, "rms_fermi_velocity_1e5_m_per_s": 6.19, "resistivity_times_mean_free_path_1e-16_ohm_m2": 19.2, "lowest_plasma_frequency_eV": 3.26, "highest_plasma_frequency_eV": 4.47, "resistivity_times_mean_free_path_along_best_axis_1e-16_ohm_m2": 16.8, "resistivity_times_mean_free_path_along_worst_axis_1e-16_ohm_m2": 26.5, "spin_polarisation_of_current_percent": 66}, "ground_state": {"method": "r²SCAN+rVV10", "program": "dft", "energy_above_hull_meV_per_atom": 68, "magnetic_order": "ferromagnetic"}, "notes_on_the_results": {"notes": ["The plasma frequency is 4.47 eV in the ab plane and 3.26 along c, with a root mean square of 4.11.", "The resistivity times λ is 16.8 × 10⁻¹⁶ Ω m² in the ab plane and 26.5 along c, with a harmonic mean of 19.2.", "The mean plasma frequency is 3.75 eV for the majority spin and 1.69 eV for the minority spin, which add in squares. In these sums the two spins have 0.34 and 0.05 states per eV and atom, with root-mean-square velocities of 6.05 and 7.03 × 10⁵ m/s. With one relaxation time, the current's spin polarisation is 66%, in favour of the majority spin."]}, "run_times": {"this_property": ["r²SCAN+rVV10 single point with band energies, 8 runs (5 atoms, 784 k-points, spin-polarised): from 6 s (bands at 80 k-points) to 24 s (bands at 672 k-points) on 16 vCPUs, summing to 1.9 min.", "BoltzTraP2, band interpolation and Boltzmann transport, 4 runs (5 atoms, 10 bands): from 9 s (80 irreducible k-points) to 22 s (1,344 irreducible k-points) on 4 vCPUs (AMD EPYC), summing to 56 s.", "Together these used 33 vCPU-minutes."]}}